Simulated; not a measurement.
{"material": "amorphous HfSiO₄ on SiGe", "family": "amorphous insulators on silicon, germanium and other cubic channels", "design": {"channel": "SiGe", "host": "Si", "guest": "Hf", "share": 0.5, "nitrogen": 0}, "what": "one periodic stack of amorphous HfSiO₄ and SiGe(001), with two interfaces", "formula": "Hf21Ge44O100Si65", "method": "A stack is periodic, with two abrupt interfaces on SiGe(001), and has no native oxide, interlayer, hydrogen or fixed charge. The insulator has just enough extra anions to take the electrons of the faces' cut bonds. The channel is an unstrained, ordered cell of eight atoms, and not a random alloy. The insulator was melted and quenched between the faces by the learned potential PET-MAD, with every mass set to 25 u, under restraints that keep the channel whole, its back bonds free of anions, the anions apart and the film unpolarised. Then r²SCAN relaxed it for up to about eight steps at one k-point, with the channel's inner planes held, and lined up the two sides by the potentials at their atoms. The insulator's edges are medians over 6 cells of the glass alone, which PET-MAD quenched and r²SCAN relaxed. They are from PBE0 with 1/ε∞ of exact exchange, in one snapshot of PET-MAD's zero-point and 300 K vibrations. The channel's edges are HSE06's at r²SCAN's lattice, with the valence edge raised as spin–orbit coupling raises r²SCAN's. The code is our DFT code, but for the channel's lattice and spin–orbit shift and the glass's ε∞, which are VASP's.", "check_against_measurements": {"summary": "This method failed its check, against internal photoemission from one group on 12 channels and photoemission from seven groups on silicon. Between channels, a change in the insulator's conduction edge over the channel's valence edge was 0.68 eV off (root mean square), where 0.5 was allowed and predicting no change gives 0.70. A change of insulator was 0.69 eV off for electrons, against 0.64, and 0.87 for holes, against 0.92. Without silica, both were about twice as far off as predicting no change. Against internal photoemission, the conduction edges of insulators other than silica lay 0.5 eV too low on silicon, on average, and 0.5 eV too high on germanium. Barriers for holes were 0.7 eV too high on average, and Al₂O₃'s and HfO₂'s on silicon 0.9 to 2.3 eV too high. Nine of the alloy channels weren't compared, SiGe among them. The channel's gap, which the barrier for electrons subtracts, is unchecked, as are the density, the permittivity and the bonds.", "properties": {}}, "caveats": ["The potential feels no long-range field, and it sets where the ions near the interface end up, and so the interface's dipole. Melting eight pairs again in r²SCAN moved their mean barriers by up to 0.7 eV, and the standard errors leave that out.", "A stack has a gap if r²SCAN gives it over 0.3 eV at its one k-point. The others are averaged in, and the mean is unsound if they are the majority.", "By our own rule, a cell is partly crystallised if its cations' strongest Bragg peak is over half a perfect crystal's. Glassy ones have 0.15 to 0.4 of it, and some lie between.", "The hybrid's gaps of these glasses can miss those of real films by about 2 eV either way. Silica's is 9.9 eV against a measured 8.9 (Afanas'ev and Stesmans, 2000)."], "this_stack": {"electron_barrier_ev": 1.306, "hole_barrier_ev": 5.374, "r2scan_gap_at_one_k_point_ev": 0.772}, "mean_of_all_stacks": {"electron_barrier_ev": 2.623, "hole_barrier_ev": 4.057, "percent_with_a_gap": 90.0}, "partly_crystallised": false, "strongest_bragg_peak_of_the_cations": 0.171, "mean_atom_of_the_channel_faces": {"bonds_to_insulator_anions": 2.062, "bonds_to_insulator_cations": 0.0, "bonds_along_the_face": 0.0, "share_with_under_four_bonds": 0.062}, "largest_force_left_ev_angstrom": 0.12, "quench_ps": 14.1, "structure_from_learned_potential": {"lattice_angstrom": [[11.106, 0.0, 0.0], [0.0, 11.106, 0.0], [0.0, 0.0, 33.552]], "sites_fractional": [["Si", 0.0063, 0.9985, 0.4058], ["Ge", 0.2251, 0.1918, 0.415], ["Si", 0.0135, 0.4917, 0.4195], ["Ge", 0.2943, 0.8098, 0.4092], ["Si", 0.5075, 0.0016, 0.4028], ["Ge", 0.695, 0.2188, 0.4007], ["Si", 0.4312, 0.5236, 0.4406], ["Ge", 0.7958, 0.7974, 0.413], ["Si", 0.1243, 0.3625, 0.3772], ["Ge", 0.3763, 0.1237, 0.3666], ["Si", 0.1298, 0.8789, 0.367], ["Ge", 0.3868, 0.625, 0.3778], ["Si", 0.5959, 0.3944, 0.3755], ["Ge", 0.875, 0.1282, 0.3705], ["Si", 0.6362, 0.8741, 0.3688], ["Ge", 0.8864, 0.6202, 0.3774], ["Si", 0.004, 0.2533, 0.3314], ["Ge", 0.2484, 0.0025, 0.3267], ["Si", 0.0042, 0.7439, 0.3317], ["Ge", 0.2483, 0.4999, 0.3353], ["Si", 0.5058, 0.2551, 0.3307], ["Ge", 0.7499, 0.0034, 0.3282], ["Si", 0.5074, 0.745, 0.3321], ["Ge", 0.7465, 0.4996, 0.3345], ["Si", 0.1223, 0.125, 0.2896], ["Ge", 0.3778, 0.375, 0.2896], ["Si", 0.1223, 0.625, 0.2896], ["Ge", 0.3778, 0.875, 0.2896], ["Si", 0.6223, 0.125, 0.2896], ["Ge", 0.8778, 0.375, 0.2896], ["Si", 0.6223, 0.625, 0.2896], ["Ge", 0.8778, 0.875, 0.2896], ["Si", 0.0027, 0.0, 0.2483], ["Ge", 0.2472, 0.25, 0.2483], ["Si", 0.0027, 0.5, 0.2483], ["Ge", 0.2472, 0.75, 0.2483], ["Si", 0.5027, 0.0, 0.2483], ["Ge", 0.7472, 0.25, 0.2483], ["Si", 0.5027, 0.5, 0.2483], ["Ge", 0.7472, 0.75, 0.2483], ["Si", 0.1223, 0.375, 0.2069], ["Ge", 0.3778, 0.125, 0.2069], ["Si", 0.1223, 0.875, 0.2069], ["Ge", 0.3778, 0.625, 0.2069], ["Si", 0.6223, 0.375, 0.2069], ["Ge", 0.8778, 0.125, 0.2069], ["Si", 0.6223, 0.875, 0.2069], ["Ge", 0.8778, 0.625, 0.2069], ["Si", 0.0027, 0.25, 0.1655], ["Ge", 0.2472, 0.0, 0.1655], ["Si", 0.0027, 0.75, 0.1655], ["Ge", 0.2472, 0.5, 0.1655], ["Si", 0.5027, 0.25, 0.1655], ["Ge", 0.7472, 0.0, 0.1655], ["Si", 0.5027, 0.75, 0.1655], ["Ge", 0.7472, 0.5, 0.1655], ["Si", 0.1223, 0.125, 0.1241], ["Ge", 0.3778, 0.375, 0.1241], ["Si", 0.1223, 0.625, 0.1241], ["Ge", 0.3778, 0.875, 0.1241], ["Si", 0.6223, 0.125, 0.1241], ["Ge", 0.8778, 0.375, 0.1241], ["Si", 0.6223, 0.625, 0.1241], ["Ge", 0.8778, 0.875, 0.1241], ["Si", 0.0015, 0.0031, 0.0834], ["Ge", 0.2542, 0.2518, 0.0783], ["Si", 0.0043, 0.5015, 0.0789], ["Ge", 0.2369, 0.7575, 0.0815], ["Si", 0.4983, 0.0069, 0.0824], ["Ge", 0.7454, 0.2543, 0.083], ["Si", 0.497, 0.5047, 0.0853], ["Ge", 0.7491, 0.7465, 0.0829], ["Si", 0.1287, 0.3782, 0.0353], ["Ge", 0.402, 0.1363, 0.0328], ["Si", 0.1049, 0.8783, 0.0382], ["Ge", 0.3781, 0.6383, 0.0446], ["Si", 0.5947, 0.3617, 0.0469], ["Ge", 0.8898, 0.1386, 0.0432], ["Si", 0.6223, 0.8803, 0.0457], ["Ge", 0.8723, 0.6256, 0.0367], ["Si", 0.0217, 0.2349, 0.9952], ["Ge", 0.2239, 0.0238, 0.0], ["Si", 0.9537, 0.7853, 0.9939], ["Ge", 0.2848, 0.4977, 0.9992], ["Si", 0.5417, 0.1417, 0.9712], ["Ge", 0.7627, 0.9992, 0.009], ["Si", 0.5171, 0.7471, 0.0048], ["Ge", 0.6958, 0.513, 0.0074], ["O", 0.7118, 0.5051, 0.8245], ["Si", 0.1346, 0.6116, 0.5559], ["Si", 0.1909, 0.3378, 0.5412], ["O", 0.0881, 0.2987, 0.5079], ["O", 0.5205, 0.2852, 0.773], ["Si", 0.9014, 0.371, 0.9204], ["Hf", 0.2657, 0.5478, 0.7628], ["Hf", 0.5191, 0.0903, 0.774], ["O", 0.7961, 0.1725, 0.6487], ["O", 0.5628, 0.5576, 0.4571], ["O", 0.8649, 0.1225, 0.7651], ["O", 0.2028, 0.0115, 0.8002], ["O", 0.4142, 0.9965, 0.7375], ["O", 0.697, 0.9495, 0.6159], ["O", 0.4182, 0.4099, 0.9883], ["Si", 0.5185, 0.4021, 0.9529], ["O", 0.8222, 0.7074, 0.8021], ["Hf", 0.9833, 0.6478, 0.7709], ["Si", 0.2135, 0.1557, 0.7955], ["O", 0.2118, 0.9133, 0.7203], ["O", 0.9514, 0.7798, 0.725], ["O", 0.4494, 0.9267, 0.8071], ["Hf", 0.6809, 0.2239, 0.5231], ["O", 0.4845, 0.0317, 0.9467], ["Si", 0.3926, 0.2847, 0.4806], ["Si", 0.8713, 0.849, 0.6916], ["O", 0.9903, 0.3592, 0.8823], ["O", 0.2488, 0.8713, 0.6501], ["O", 0.186, 0.0099, 0.5816], ["Hf", 0.2995, 0.8863, 0.7736], ["O", 0.5119, 0.3243, 0.8489], ["O", 0.729, 0.7749, 0.4594], ["Hf", 0.4458, 0.7911, 0.8478], ["O", 0.4674, 0.484, 0.9159], ["O", 0.1607, 0.3814, 0.6494], ["Si", 0.7958, 0.0919, 0.8064], ["O", 0.5257, 0.2584, 0.9427], ["O", 0.9892, 0.2821, 0.7092], ["O", 0.6015, 0.1014, 0.4235], ["O", 0.7397, 0.5886, 0.5317], ["O", 0.6175, 0.6494, 0.9926], ["Hf", 0.5926, 0.8243, 0.654], ["Si", 0.1287, 0.5004, 0.6739], ["Si", 0.69, 0.639, 0.8069], ["O", 0.257, 0.5551, 0.95], ["O", 0.7701, 0.3363, 0.9037], ["O", 0.9836, 0.5071, 0.6822], ["O", 0.4091, 0.8887, 0.8936], ["O", 0.0027, 0.7175, 0.9538], ["O", 0.0066, 0.6384, 0.5768], ["O", 0.3669, 0.2203, 0.6978], ["Si", 0.3304, 0.5316, 0.9088], ["O", 0.8709, 0.9632, 0.5716], ["O", 0.9527, 0.4239, 0.4576], ["O", 0.9013, 0.5114, 0.9349], ["O", 0.6225, 0.1635, 0.7223], ["O", 0.6554, 0.4449, 0.9608], ["O", 0.4125, 0.913, 0.4264], ["O", 0.4327, 0.8983, 0.567], ["Si", 0.9519, 0.636, 0.9169], ["O", 0.665, 0.8309, 0.5476], ["Si", 0.1975, 0.6481, 0.4684], ["O", 0.7812, 0.3591, 0.7008], ["O", 0.9147, 0.4891, 0.7537], ["Hf", 0.8823, 0.0202, 0.6282], ["O", 0.2644, 0.9455, 0.9546], ["O", 0.1162, 0.5878, 0.4329], ["O", 0.8541, 0.7117, 0.891], ["O", 0.5273, 0.2505, 0.4949], ["Si", 0.4002, 0.9161, 0.9407], ["O", 0.2298, 0.7083, 0.5728], ["O", 0.0638, 0.599, 0.8855], ["O", 0.1435, 0.2489, 0.8236], ["O", 0.2233, 0.7861, 0.4563], ["O", 0.0087, 0.1338, 0.6141], ["O", 0.1466, 0.6813, 0.7417], ["Si", 0.9153, 0.4126, 0.7126], ["Si", 0.4289, 0.3163, 0.8103], ["O", 0.7636, 0.2208, 0.8262], ["O", 0.4916, 0.7024, 0.5266], ["O", 0.6022, 0.7153, 0.8363], ["Hf", 0.3317, 0.0154, 0.6835], ["O", 0.2615, 0.4301, 0.8825], ["O", 0.4068, 0.38, 0.443], ["O", 0.2835, 0.7661, 0.8191], ["O", 0.2078, 0.129, 0.6517], ["O", 0.1733, 0.4714, 0.5598], ["O", 0.4551, 0.8011, 0.9645], ["O", 0.3622, 0.1802, 0.8069], ["Hf", 0.8585, 0.5439, 0.5712], ["O", 0.3876, 0.6895, 0.7571], ["O", 0.1911, 0.1881, 0.7494], ["O", 0.1179, 0.1341, 0.98], ["O", 0.5645, 0.3482, 0.6563], ["O", 0.1027, 0.0882, 0.4279], ["O", 0.5255, 0.7121, 0.6947], ["O", 0.8367, 0.2512, 0.4937], ["Hf", 0.2771, 0.8651, 0.5917], ["O", 0.756, 0.7804, 0.6763], ["O", 0.9126, 0.9059, 0.4276], ["O", 0.7991, 0.4844, 0.6219], ["Hf", 0.9073, 0.8301, 0.8499], ["Si", 0.15, 0.1322, 0.6048], ["O", 0.543, 0.7327, 0.6069], ["Hf", 0.6882, 0.3534, 0.8532], ["O", 0.0399, 0.7557, 0.8162], ["Hf", 0.6379, 0.6704, 0.4949], ["O", 0.3313, 0.6579, 0.8826], ["O", 0.1944, 0.2425, 0.5776], ["Si", 0.5274, 0.7892, 0.5627], ["O", 0.9795, 0.866, 0.6566], ["Hf", 0.1255, 0.7853, 0.6885], ["Hf", 0.5087, 0.3192, 0.7098], ["O", 0.6734, 0.0599, 0.5412], ["Si", 0.5073, 0.6333, 0.7339], ["O", 0.9216, 0.417, 0.5392], ["Hf", 0.8026, 0.1692, 0.7126], ["O", 0.6813, 0.1064, 0.9782], ["O", 0.1959, 0.4497, 0.7173], ["O", 0.6674, 0.0298, 0.7943], ["O", 0.3075, 0.1819, 0.4605], ["O", 0.8392, 0.9932, 0.6937], ["Si", 0.9499, 0.3434, 0.4991], ["O", 0.3193, 0.3382, 0.5183], ["O", 0.1206, 0.637, 0.5083], ["O", 0.9466, 0.2894, 0.9576], ["O", 0.1728, 0.6322, 0.6618], ["O", 0.1205, 0.5347, 0.8021], ["O", 0.6248, 0.6321, 0.7629], ["Hf", 0.1599, 0.7354, 0.863], ["O", 0.056, 0.8605, 0.8818], ["O", 0.3258, 0.5789, 0.4692], ["Hf", 0.123, 0.4081, 0.8488], ["O", 0.8608, 0.9945, 0.8348], ["O", 0.6875, 0.3038, 0.574], ["O", 0.3377, 0.4242, 0.8005], ["O", 0.8571, 0.8905, 0.9816], ["Si", 0.7267, 0.951, 0.5674], ["Hf", 0.72, 0.3315, 0.6312], ["O", 0.4567, 0.4939, 0.7266], ["O", 0.4751, 0.96, 0.6578], ["Hf", 0.1768, 0.2633, 0.6959]]}, "structure_after_r2scan": {"lattice_angstrom": [[11.106, 0.0, 0.0], [0.0, 11.106, 0.0], [0.0, 0.0, 33.552]], "sites_fractional": [["Si", 0.0026, 0.9984, 0.4073], ["Ge", 0.2201, 0.1906, 0.416], ["Si", 0.0091, 0.4904, 0.4195], ["Ge", 0.2871, 0.8145, 0.4104], ["Si", 0.5036, 0.9991, 0.4041], ["Ge", 0.6874, 0.215, 0.3991], ["Si", 0.4206, 0.5313, 0.4425], ["Ge", 0.7928, 0.7991, 0.4146], ["Si", 0.1213, 0.3606, 0.378], ["Ge", 0.3718, 0.1217, 0.3678], ["Si", 0.1256, 0.8814, 0.3674], ["Ge", 0.3789, 0.63, 0.3797], ["Si", 0.5929, 0.3903, 0.3745], ["Ge", 0.8727, 0.1282, 0.3721], ["Si", 0.635, 0.8741, 0.3699], ["Ge", 0.8814, 0.6204, 0.3786], ["Si", 0.0012, 0.2513, 0.3316], ["Ge", 0.2466, 0.0008, 0.3264], ["Si", 0.0028, 0.7428, 0.3322], ["Ge", 0.2475, 0.499, 0.3358], ["Si", 0.5015, 0.2512, 0.3305], ["Ge", 0.7485, 0.0026, 0.3285], ["Si", 0.5065, 0.7437, 0.333], ["Ge", 0.745, 0.4969, 0.334], ["Si", 0.1223, 0.125, 0.2896], ["Ge", 0.3778, 0.375, 0.2896], ["Si", 0.1223, 0.625, 0.2896], ["Ge", 0.3778, 0.875, 0.2896], ["Si", 0.6223, 0.125, 0.2896], ["Ge", 0.8778, 0.375, 0.2896], ["Si", 0.6223, 0.625, 0.2896], ["Ge", 0.8778, 0.875, 0.2896], ["Si", 0.0027, 0.0, 0.2483], ["Ge", 0.2472, 0.25, 0.2483], ["Si", 0.0027, 0.5, 0.2483], ["Ge", 0.2472, 0.75, 0.2483], ["Si", 0.5027, 0.0, 0.2483], ["Ge", 0.7472, 0.25, 0.2483], ["Si", 0.5027, 0.5, 0.2483], ["Ge", 0.7472, 0.75, 0.2483], ["Si", 0.1223, 0.375, 0.2069], ["Ge", 0.3778, 0.125, 0.2069], ["Si", 0.1223, 0.875, 0.2069], ["Ge", 0.3778, 0.625, 0.2069], ["Si", 0.6223, 0.375, 0.2069], ["Ge", 0.8778, 0.125, 0.2069], ["Si", 0.6223, 0.875, 0.2069], ["Ge", 0.8778, 0.625, 0.2069], ["Si", 0.0027, 0.25, 0.1655], ["Ge", 0.2472, 0.0, 0.1655], ["Si", 0.0027, 0.75, 0.1655], ["Ge", 0.2472, 0.5, 0.1655], ["Si", 0.5027, 0.25, 0.1655], ["Ge", 0.7472, 0.0, 0.1655], ["Si", 0.5027, 0.75, 0.1655], ["Ge", 0.7472, 0.5, 0.1655], ["Si", 0.1223, 0.125, 0.1241], ["Ge", 0.3778, 0.375, 0.1241], ["Si", 0.1223, 0.625, 0.1241], ["Ge", 0.3778, 0.875, 0.1241], ["Si", 0.6223, 0.125, 0.1241], ["Ge", 0.8778, 0.375, 0.1241], ["Si", 0.6223, 0.625, 0.1241], ["Ge", 0.8778, 0.875, 0.1241], ["Si", 0.9956, 0.007, 0.0835], ["Ge", 0.2555, 0.2511, 0.0776], ["Si", 0.0036, 0.5009, 0.0795], ["Ge", 0.2363, 0.7569, 0.0823], ["Si", 0.4983, 0.0052, 0.0827], ["Ge", 0.7442, 0.2568, 0.0837], ["Si", 0.4984, 0.5037, 0.0852], ["Ge", 0.7493, 0.7436, 0.084], ["Si", 0.1267, 0.3774, 0.0351], ["Ge", 0.401, 0.1294, 0.0321], ["Si", 0.0986, 0.8752, 0.0413], ["Ge", 0.3767, 0.6377, 0.0442], ["Si", 0.5886, 0.3523, 0.0469], ["Ge", 0.881, 0.14, 0.0409], ["Si", 0.6198, 0.8735, 0.0473], ["Ge", 0.8675, 0.6186, 0.0376], ["Si", 0.0216, 0.2333, 0.9946], ["Ge", 0.2171, 0.0171, 0.0047], ["Si", 0.9508, 0.7808, 0.9989], ["Ge", 0.2866, 0.4933, 0.9996], ["Si", 0.5257, 0.1211, 0.9693], ["Ge", 0.7553, 0.9907, 0.0096], ["Si", 0.5175, 0.7436, 0.0043], ["Ge", 0.6896, 0.5066, 0.0094], ["O", 0.7121, 0.4845, 0.8245], ["Si", 0.1235, 0.6143, 0.5568], ["Si", 0.183, 0.3406, 0.5426], ["O", 0.0792, 0.298, 0.5106], ["O", 0.5166, 0.283, 0.7771], ["Si", 0.9088, 0.3694, 0.9176], ["Hf", 0.2734, 0.5475, 0.7647], ["Hf", 0.5405, 0.0848, 0.7806], ["O", 0.7979, 0.1758, 0.6521], ["O", 0.5527, 0.5651, 0.4595], ["O", 0.8662, 0.1453, 0.7719], ["O", 0.2084, 0.9985, 0.8023], ["O", 0.4233, 0.0089, 0.7442], ["O", 0.7021, 0.9474, 0.6218], ["O", 0.4168, 0.4009, 0.989], ["Si", 0.5211, 0.3888, 0.955], ["O", 0.8301, 0.692, 0.8071], ["Hf", 0.9949, 0.6492, 0.7765], ["Si", 0.2164, 0.1424, 0.7962], ["O", 0.2344, 0.9023, 0.7234], ["O", 0.9655, 0.7881, 0.7314], ["O", 0.4656, 0.9217, 0.814], ["Hf", 0.6731, 0.2275, 0.5258], ["O", 0.4556, 0.0283, 0.9391], ["Si", 0.385, 0.2888, 0.4822], ["Si", 0.8826, 0.8589, 0.6991], ["O", 0.9968, 0.3676, 0.8788], ["O", 0.2499, 0.8751, 0.6519], ["O", 0.1894, 0.0136, 0.5832], ["Hf", 0.3195, 0.8826, 0.7776], ["O", 0.5009, 0.3252, 0.8525], ["O", 0.724, 0.7794, 0.4616], ["Hf", 0.4503, 0.7747, 0.8523], ["O", 0.4719, 0.4676, 0.9171], ["O", 0.1678, 0.3811, 0.6516], ["Si", 0.7879, 0.0715, 0.8043], ["O", 0.5268, 0.246, 0.944], ["O", 0.9975, 0.2869, 0.7125], ["O", 0.5967, 0.1005, 0.4249], ["O", 0.7278, 0.5933, 0.5334], ["O", 0.6142, 0.6428, 0.9916], ["Hf", 0.6029, 0.8196, 0.659], ["Si", 0.1387, 0.501, 0.676], ["Si", 0.6975, 0.6243, 0.8098], ["O", 0.2649, 0.551, 0.9496], ["O", 0.7792, 0.3274, 0.8991], ["O", 0.9941, 0.5109, 0.6844], ["O", 0.3546, 0.8613, 0.8951], ["O", 0.0051, 0.7139, 0.9591], ["O", 0.9951, 0.6408, 0.5778], ["O", 0.3725, 0.2212, 0.7006], ["Si", 0.3365, 0.5161, 0.9091], ["O", 0.8711, 0.9747, 0.5763], ["O", 0.947, 0.4212, 0.458], ["O", 0.9086, 0.508, 0.9334], ["O", 0.6325, 0.1732, 0.7269], ["O", 0.6581, 0.4336, 0.9621], ["O", 0.4097, 0.9115, 0.429], ["O", 0.4411, 0.8883, 0.5816], ["Si", 0.962, 0.6376, 0.9204], ["O", 0.6674, 0.8387, 0.5522], ["Si", 0.1888, 0.6528, 0.4694], ["O", 0.7908, 0.3656, 0.7038], ["O", 0.9239, 0.4943, 0.7561], ["Hf", 0.8863, 0.0232, 0.6332], ["O", 0.2489, 0.9255, 0.9608], ["O", 0.1094, 0.586, 0.4354], ["O", 0.8632, 0.7135, 0.8946], ["O", 0.5186, 0.2536, 0.4986], ["Si", 0.3786, 0.9056, 0.9415], ["O", 0.2194, 0.7072, 0.5764], ["O", 0.0823, 0.6193, 0.8917], ["O", 0.1393, 0.2334, 0.823], ["O", 0.2122, 0.7908, 0.4573], ["O", 0.0176, 0.1326, 0.622], ["O", 0.1566, 0.6785, 0.7444], ["Si", 0.9245, 0.4187, 0.7149], ["Si", 0.4212, 0.3083, 0.8133], ["O", 0.695, 0.1736, 0.8244], ["O", 0.4903, 0.7093, 0.5325], ["O", 0.6058, 0.6965, 0.8394], ["Hf", 0.3406, 0.0166, 0.6885], ["O", 0.2616, 0.4144, 0.8845], ["O", 0.3999, 0.387, 0.4463], ["O", 0.2924, 0.7621, 0.8225], ["O", 0.2223, 0.1303, 0.6529], ["O", 0.1621, 0.474, 0.5613], ["O", 0.4589, 0.8025, 0.9635], ["O", 0.3605, 0.1717, 0.8108], ["Hf", 0.8481, 0.5454, 0.5717], ["O", 0.3997, 0.6902, 0.7614], ["O", 0.1971, 0.1713, 0.7492], ["O", 0.1187, 0.1306, 0.9821], ["O", 0.5705, 0.3547, 0.6614], ["O", 0.0994, 0.0866, 0.4304], ["O", 0.534, 0.7001, 0.6973], ["O", 0.8298, 0.251, 0.4975], ["Hf", 0.2721, 0.8636, 0.5937], ["O", 0.7602, 0.7961, 0.6875], ["O", 0.9109, 0.9049, 0.4301], ["O", 0.8041, 0.4832, 0.6244], ["Hf", 0.9181, 0.8299, 0.8544], ["Si", 0.1554, 0.1342, 0.6073], ["O", 0.5732, 0.7202, 0.6116], ["Hf", 0.678, 0.3341, 0.8525], ["O", 0.0523, 0.7545, 0.8225], ["Hf", 0.6286, 0.6772, 0.4959], ["O", 0.3472, 0.6357, 0.8804], ["O", 0.1882, 0.2474, 0.58], ["Si", 0.5378, 0.7843, 0.5697], ["O", 0.9835, 0.8666, 0.6616], ["Hf", 0.1342, 0.785, 0.6917], ["Hf", 0.5135, 0.3168, 0.714], ["O", 0.6679, 0.0693, 0.5495], ["Si", 0.5156, 0.6283, 0.7377], ["O", 0.9144, 0.4239, 0.5388], ["Hf", 0.8117, 0.1796, 0.7165], ["O", 0.6617, 0.0702, 0.974], ["O", 0.2052, 0.4483, 0.7192], ["O", 0.688, 0.9907, 0.7802], ["O", 0.3024, 0.185, 0.4623], ["O", 0.8599, 0.0053, 0.7005], ["Si", 0.9429, 0.3445, 0.4996], ["O", 0.3117, 0.3412, 0.5205], ["O", 0.1128, 0.6449, 0.5099], ["O", 0.9554, 0.2846, 0.9539], ["O", 0.1849, 0.6332, 0.6652], ["O", 0.1248, 0.5308, 0.8029], ["O", 0.6349, 0.6232, 0.7654], ["Hf", 0.1776, 0.7571, 0.8716], ["O", 0.059, 0.8763, 0.8859], ["O", 0.3178, 0.5857, 0.4727], ["Hf", 0.1357, 0.3966, 0.8459], ["O", 0.8548, 0.9878, 0.8359], ["O", 0.6835, 0.3129, 0.5761], ["O", 0.3238, 0.4115, 0.8033], ["O", 0.8531, 0.8822, 0.9843], ["Si", 0.7266, 0.9576, 0.5727], ["Hf", 0.7204, 0.3342, 0.6329], ["O", 0.4564, 0.4913, 0.7328], ["O", 0.4849, 0.9521, 0.6676], ["Hf", 0.1838, 0.2617, 0.6972]]}, "definitions": "The barrier for holes is the channel's valence edge less the insulator's, and that for electrons is the insulator's conduction edge less the channel's. By our own rule, the glass's valence edge passes over one filled level for every 20 anions, which in oxides usually puts it 0.2 to 0.7 eV under the highest, and with nitrogen can put it further. Its conduction edge passes over up to as many empty levels that are spread over fewer than ten atoms.", "run_times": ["r²SCAN and HSE06 on the channel's crystal in our DFT code (8 atoms): 40 s on 16 vCPUs (AMD EPYC).", "melt, quench and vibrations of the glass with PET-MAD, 6 runs (108 atoms): 848 to 2,033 s each on 4 vCPUs (AMD EPYC, Intel Xeon).", "r²SCAN relaxation of the glass in our DFT code, 6 runs (108 atoms): 125 to 521 s each on 16 vCPUs (AMD EPYC, Intel Xeon).", "levels of the glass in our DFT code, once with HSE06 and twice with dielectric-dependent PBE0, 6 runs (108 atoms): 339 to 556 s each on 16 vCPUs (AMD EPYC).", "melt and quench of the insulator on the channel with PET-MAD, 10 runs (230 atoms): 612 to 1,210 s each on 16 vCPUs (AMD EPYC, Intel Xeon).", "r²SCAN relaxation of the stack in our DFT code, 10 runs (230 atoms): 181 to 719 s each on 16 vCPUs (AMD EPYC, Intel Xeon)."]}